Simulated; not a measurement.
{"material": "amorphous SiO₂/largely crystalline HfO₂ with an oxide layer of 50% In and 50% Nd", "family": "dipole layers between amorphous silica and largely crystalline hafnia", "design": {"dopant": "Nd", "codopant": "In", "share": 50}, "added_cations_1e14_per_cm2": {"In": 3.63, "Nd": 3.63}, "method": "Learned potentials made this structure. NEP89 quenched the two films, and PET-MAD relaxed them, and then, with every mass set to 25 u, melted the middle of the stack at 5000 K, held it at 3200 K for 4.5 ps, cooled it to 1400 K in 9 ps and then to 100 K, and relaxed it. r²SCAN in our DFT code at 500 eV (PAW, Γ point, dipole correction) then relaxed it for up to 12 steps, towards 0.12 eV/Å. Atoms tagged 0 stayed where the potentials put them, and those tagged 2 moved as one body. The undoped stacks' and crystalline oxides' values were calculated beforehand in our DFT code, with the same PAW files. A threshold shift is the vacuum step of a blank, which is the same stack with a layer of HfO₂, less this stack's. The learned potential is poor for open 4f shells, so it melted La in place of Nd, and only the DFT relaxation tells the two apart. There Nd is trivalent, with its 4f electrons held in the core, so their levels are left out of the gap.", "check_against_measurements": "This method missed its check: for six elements, differences between mean shifts were 0.32 V off, where 0.25 was allowed and predicting no change gives 0.44. That supports a large change's direction, and not its size. The other quantities are unchecked. No measured shift was compared for In. No measured shift was compared for Nd.", "limits": "There is no silicon channel, gate metal or fixed charge, and the layer was put at the interface by hand. The potentials have no explicit long-range electrostatics. PET-MAD's energies favour large dipoles more than r²SCAN's do, so it probably exaggerates differences between layers. The slab's free faces can set its gap. The melt's height is fixed by an assumed volume for each oxide, which the added thickness mostly repeats.", "note": "This is one small glass. Its step scatters from glass to glass by 0.6 to 1.2 V, depending on the layer, so only the mean of many is a prediction. A state's shares are as our DFT code divides it among the atoms, and another division would give other shares.", "caution": "Some of these results are doubtful; see the notes after them.", "zero_of_the_shifts": "The blank only adds HfO₂ to HfO₂, which should shift nothing, yet its vacuum step lies 0.26 ± 0.05 V from that of the stack with no layer, for an unknown cause. So the zero of these shifts is unsure by about that much, and those from the blank were mostly more negative than the measured ones.", "threshold_shift_of_all_cells_V": {"mean": -0.443, "standard_error": 0.072, "cells": 127, "mean_from_the_stack_with_no_layer": -0.181}, "r2SCAN": {"vacuum_step_hafnia_less_silica_eV": -1.699, "slab_gap_eV": 3.548, "highest_filled_state_shares": {"O": 0.94, "Si": 0.0, "Hf": 0.06, "In": 0.0, "Nd": 0.0}, "lowest_empty_state_shares": {"O": 0.56, "Si": 0.06, "Hf": 0.02, "In": 0.34, "Nd": 0.03}, "threshold_shift_V": 0.055, "largest_force_left_eV_per_angstrom": 0.097, "dopants": {"In": {"effective_coordination_number": 4.49, "oxygen_bond_angstrom": 2.116, "share_of_its_oxygens_on_Si": 0.53, "share_of_its_oxygens_on_Hf": 0.53}, "Nd": {"effective_coordination_number": 5.74, "oxygen_bond_angstrom": 2.433, "share_of_its_oxygens_on_Si": 0.35, "share_of_its_oxygens_on_Hf": 0.7}}, "Si_O_Si_bridges": 41, "oxygens_on_one_Si": 14, "O_O_bonds": 0}, "structure_from_the_learned_potentials": {"cell_angstrom": [10.5, 10.5, 29.0], "elements": "O O O O O O Si Si Si O O O Si O Si Si Si Si O O O O O Si O O O Si O O Si O O O Si O O O Si O O Si O O O O O Si Si O Si O O O O O Si O O Si O Si O Si Si Si O O Si O O O O Hf Hf O Hf Hf O O Hf O O O Hf O O O O O O O Hf O Hf O O O O O Hf Hf O O O Hf Hf Hf O Hf O Hf O O O Hf O Hf O O O O O Hf O O O O O Hf O O Hf O Hf O O O Hf O O Hf Hf O O O In Nd O O O In In In O Nd O Nd O O O O O Nd", "tags": "11001100000011010001100001110101101101101100000100001011100001010101011112222112122221212122212121222122211211112112121221211112221211111111221211111111111111111111", "positions_angstrom": [[1.473, 6.261, 11.874], [3.669, 5.322, 10.774], [2.245, 6.961, 6.038], [9.739, 0.756, 5.251], [0.125, 1.329, 10.897], [6.934, 9.958, 10.219], [4.377, 3.445, 6.819], [8.325, 4.834, 6.6], [2.793, 5.748, 6.966], [3.972, 4.904, 6.187], [1.731, 2.239, 8.889], [9.006, 8.667, 5.579], [4.066, 1.339, 11.573], [4.136, 6.874, 12.954], [6.05, 4.673, 8.827], [7.453, 9.219, 11.575], [5.438, 9.182, 6.656], [8.047, 7.608, 6.376], [8.058, 1.578, 7.022], [4.145, 0.567, 13.003], [3.554, 7.696, 10.617], [2.16, 9.079, 7.789], [0.265, 2.458, 6.828], [9.608, 6.411, 8.611], [4.755, 3.789, 8.38], [6.802, 3.882, 10.044], [1.724, 4.972, 15.918], [10.477, 10.237, 11.245], [3.973, 8.956, 5.98], [9.751, 5.039, 12.637], [6.451, 1.424, 6.9], [6.484, 9.663, 12.809], [10.031, 3.305, 15.102], [10.213, 9.863, 7.458], [0.184, 5.284, 11.372], [0.814, 3.889, 10.787], [1.187, 9.284, 5.381], [5.67, 6.169, 9.345], [1.257, 9.639, 14.068], [9.506, 5.06, 7.712], [9.784, 5.975, 10.172], [0.215, 4.478, 16.043], [5.422, 9.258, 8.299], [1.712, 4.614, 7.438], [3.032, 2.526, 6.706], [6.487, 8.022, 6.249], [5.645, 2.652, 6.188], [4.114, 6.472, 9.654], [9.346, 2.083, 6.162], [3.34, 6.514, 8.279], [2.411, 8.58, 6.253], [6.914, 4.845, 7.446], [7.34, 7.598, 11.593], [8.411, 7.38, 7.985], [0.503, 9.445, 9.931], [8.991, 9.767, 11.696], [1.309, 2.379, 10.467], [0.404, 7.352, 8.382], [8.251, 6.157, 5.663], [1.647, 2.975, 7.46], [6.047, 0.08, 6.096], [3.065, 6.522, 11.732], [5.942, 1.275, 8.433], [6.573, 3.295, 11.557], [10.173, 9.781, 5.837], [5.673, 10.457, 9.358], [8.738, 3.546, 5.678], [4.443, 0.317, 10.356], [0.667, 8.96, 8.402], [6.678, 4.528, 12.636], [2.486, 8.57, 14.22], [1.584, 0.48, 14.882], [0.091, 8.846, 14.922], [1.923, 4.748, 22.216], [8.92, 4.742, 22.222], [0.171, 0.607, 21.925], [0.176, 7.332, 23.318], [6.672, 8.081, 19.642], [4.846, 7.325, 19.717], [7.174, 5.857, 21.938], [0.219, 7.953, 19.665], [7.174, 0.608, 21.932], [5.425, 6.188, 23.749], [0.155, 3.328, 21.734], [3.672, 2.079, 23.317], [2.276, 7.321, 19.181], [1.921, 0.939, 23.735], [4.251, 6.457, 17.159], [5.42, 3.376, 23.702], [5.345, 9.141, 15.192], [1.931, 8.632, 23.681], [3.69, 8.581, 21.729], [0.167, 2.08, 23.317], [3.878, 3.905, 18.134], [3.681, 7.334, 23.317], [10.412, 3.604, 17.448], [8.927, 8.629, 23.695], [8.66, 7.499, 19.54], [1.927, 6.192, 23.741], [1.914, 3.378, 23.684], [5.426, 9.994, 22.213], [0.18, 4.048, 19.452], [8.923, 0.934, 23.742], [3.676, 0.608, 21.923], [5.431, 8.63, 23.692], [9.415, 9.726, 16.254], [5.797, 0.608, 18.184], [5.426, 4.743, 22.225], [5.504, 4.73, 20.078], [3.494, 9.061, 19.318], [8.706, 0.726, 15.18], [5.908, 7.668, 16.405], [5.418, 0.933, 23.74], [7.65, 0.826, 17.488], [1.462, 2.22, 19.399], [7.17, 2.08, 23.324], [5.006, 1.499, 16.505], [8.922, 9.993, 22.215], [0.062, 6.012, 18.726], [8.929, 6.186, 23.746], [3.68, 3.329, 21.736], [0.947, 9.868, 12.494], [3.678, 5.856, 21.933], [8.878, 6.752, 17.594], [9.283, 9.872, 20.091], [2.973, 9.21, 17.361], [10.404, 0.69, 17.403], [8.914, 3.377, 23.7], [7.168, 3.327, 21.739], [1.924, 9.998, 22.209], [8.85, 4.687, 20.168], [0.172, 5.854, 21.932], [3.746, 5.712, 19.152], [10.399, 8.383, 17.684], [10.441, 0.833, 19.422], [6.029, 9.058, 17.941], [1.622, 9.743, 20.004], [7.465, 3.689, 17.66], [7.188, 3.559, 19.647], [9.167, 2.333, 19.399], [0.17, 8.579, 21.732], [7.178, 7.334, 23.324], [8.751, 2.329, 16.683], [7.18, 8.578, 21.734], [6.895, 6.504, 17.927], [5.136, 2.557, 11.642], [4.339, 9.036, 13.377], [1.936, 7.321, 16.396], [7.344, 3.012, 15.196], [2.077, 4.722, 20.095], [2.614, 1.986, 11.336], [3.583, 2.545, 19.744], [8.624, 3.631, 13.556], [6.333, 6.493, 12.943], [8.053, 8.255, 16.369], [5.56, 4.25, 16.435], [5.506, 9.798, 20.126], [6.448, 0.864, 14.448], [5.838, 2.075, 19.541], [3.72, 0.642, 18.823], [7.664, 2.287, 12.241], [9.721, 5.772, 16.065], [6.228, 6.232, 15.001], [2.554, 1.033, 16.783]]}, "structure_after_r2SCAN": {"cell_angstrom": [10.5, 10.5, 29.0], "elements": "O O O O O O Si Si Si O O O Si O Si Si Si Si O O O O O Si O O O Si O O Si O O O Si O O O Si O O Si O O O O O Si Si O Si O O O O O Si O O Si O Si O Si Si Si O O Si O O O O Hf Hf O Hf Hf O O Hf O O O Hf O O O O O O O Hf O Hf O O O O O Hf Hf O O O Hf Hf Hf O Hf O Hf O O O Hf O Hf O O O O O Hf O O O O O Hf O O Hf O Hf O O O Hf O O Hf Hf O O O In Nd O O O In In In O Nd O Nd O O O O O Nd", "tags": "11001100000011010001100001110101101101101100000100001011100001010101011112222112122221212122212121222122211211112112121221211112221211111111221211111111111111111111", "positions_angstrom": [[1.437, 6.36, 11.833], [3.656, 5.405, 10.815], [2.245, 6.961, 6.038], [9.739, 0.756, 5.251], [-0.0, 1.423, 10.785], [6.856, 10.04, 10.254], [4.377, 3.445, 6.819], [8.325, 4.834, 6.6], [2.793, 5.748, 6.966], [3.972, 4.904, 6.187], [1.731, 2.239, 8.889], [9.006, 8.667, 5.579], [4.007, 1.464, 11.469], [4.062, 7.064, 12.925], [6.05, 4.673, 8.827], [7.429, 9.284, 11.57], [5.438, 9.182, 6.656], [8.047, 7.608, 6.376], [8.058, 1.578, 7.022], [4.285, 0.779, 12.91], [3.54, 7.765, 10.545], [2.16, 9.079, 7.789], [0.265, 2.458, 6.828], [9.608, 6.411, 8.611], [4.755, 3.789, 8.38], [6.858, 3.905, 10.004], [1.539, 5.558, 15.638], [10.423, 10.332, 11.168], [3.973, 8.956, 5.98], [9.736, 5.064, 12.578], [6.451, 1.424, 6.9], [6.51, 9.688, 12.854], [9.897, 3.73, 14.997], [10.213, 9.863, 7.458], [0.183, 5.345, 11.337], [0.828, 3.964, 10.731], [1.187, 9.284, 5.381], [5.662, 6.166, 9.351], [1.286, 10.028, 13.962], [9.506, 5.06, 7.712], [9.748, 6.009, 10.165], [0.063, 5.008, 15.819], [5.422, 9.258, 8.299], [1.712, 4.614, 7.438], [3.032, 2.526, 6.706], [6.487, 8.022, 6.249], [5.645, 2.652, 6.188], [4.114, 6.499, 9.65], [9.346, 2.083, 6.162], [3.34, 6.514, 8.279], [2.411, 8.58, 6.253], [6.914, 4.845, 7.446], [7.319, 7.666, 11.511], [8.411, 7.38, 7.985], [0.486, 9.488, 9.908], [8.966, 9.83, 11.645], [1.243, 2.427, 10.437], [0.404, 7.352, 8.382], [8.251, 6.157, 5.663], [1.647, 2.975, 7.46], [6.047, 0.08, 6.096], [3.026, 6.648, 11.703], [5.942, 1.275, 8.433], [6.429, 3.401, 11.494], [10.173, 9.781, 5.837], [5.616, 10.479, 9.348], [8.738, 3.546, 5.678], [4.356, 0.383, 10.292], [0.667, 8.96, 8.402], [6.541, 4.656, 12.543], [2.454, 8.892, 14.177], [1.708, 0.933, 14.581], [0.108, 9.36, 14.9], [1.812, 5.398, 21.943], [8.809, 5.392, 21.949], [0.06, 1.257, 21.651], [0.065, 7.982, 23.044], [6.576, 8.633, 19.433], [4.735, 7.9, 19.525], [7.063, 6.508, 21.664], [0.146, 8.498, 19.448], [7.063, 1.258, 21.658], [5.314, 6.838, 23.475], [0.044, 3.979, 21.46], [3.561, 2.729, 23.044], [2.175, 7.9, 18.956], [1.81, 1.589, 23.461], [4.068, 7.035, 16.965], [5.309, 4.027, 23.428], [5.242, 9.564, 15.129], [1.82, 9.282, 23.407], [3.579, 9.231, 21.455], [0.056, 2.73, 23.043], [3.824, 4.444, 17.879], [3.57, 7.984, 23.043], [10.344, 4.165, 17.248], [8.816, 9.279, 23.421], [8.593, 8.078, 19.361], [1.816, 6.842, 23.467], [1.804, 4.029, 23.41], [5.315, 10.644, 21.939], [0.101, 4.626, 19.204], [8.812, 1.584, 23.469], [3.564, 1.258, 21.649], [5.32, 9.28, 23.419], [9.272, 10.238, 16.102], [5.713, 1.118, 17.949], [5.315, 5.393, 21.952], [5.383, 5.32, 19.829], [3.407, 9.627, 19.07], [8.715, 1.172, 14.881], [5.773, 8.053, 16.272], [5.306, 1.584, 23.466], [7.57, 1.167, 17.146], [1.375, 2.795, 19.176], [7.059, 2.73, 23.051], [4.893, 2.009, 16.254], [8.811, 10.643, 21.942], [-0.0, 6.574, 18.478], [8.818, 6.836, 23.473], [3.569, 3.98, 21.462], [0.934, 10.056, 12.394], [3.567, 6.506, 21.659], [8.755, 7.267, 17.432], [9.122, 10.526, 19.843], [2.788, 9.795, 17.149], [10.333, 1.246, 17.157], [8.802, 4.027, 23.426], [7.057, 3.977, 21.466], [1.813, 10.648, 21.935], [8.747, 5.269, 19.881], [0.061, 6.505, 21.658], [3.667, 6.283, 18.882], [10.285, 8.921, 17.504], [10.361, 1.402, 19.18], [5.824, 9.551, 17.729], [1.514, 10.351, 19.745], [7.361, 4.236, 17.388], [7.062, 4.19, 19.372], [9.041, 2.882, 19.029], [0.059, 9.229, 21.458], [7.067, 7.984, 23.05], [8.69, 2.807, 16.558], [7.069, 9.228, 21.46], [6.782, 7.045, 17.864], [4.953, 2.775, 11.396], [4.32, 9.236, 13.314], [1.721, 7.845, 16.263], [7.197, 3.295, 15.045], [1.985, 5.318, 19.827], [2.49, 1.974, 11.355], [3.497, 3.115, 19.482], [8.524, 3.696, 13.412], [6.271, 6.642, 12.878], [7.927, 8.728, 16.203], [5.46, 4.506, 16.13], [5.437, 10.405, 19.869], [6.399, 1.099, 14.351], [5.812, 2.637, 19.238], [3.655, 1.204, 18.594], [7.407, 2.332, 12.248], [9.519, 6.258, 15.877], [6.106, 6.519, 14.932], [2.453, 1.492, 16.572]]}, "notes_on_the_results": {"known_limit": "Where our DFT code holds a lanthanide's 4f shell in the core, it uses pslibrary's PAW files with an added f projector. That projector was set by agreement with VASP, so a repeat in VASP isn't wholly independent. "}, "run_times": ["melt and quench of 2 cells with the learned potential PET-MAD, 64 runs (164 atoms): 2,757 to 4,960 s each on 4 vCPUs (AMD EPYC, Intel Xeon).", "r²SCAN relaxation in our DFT code, 127 runs (164 atoms): 118 to 1,465 s each on 16 vCPUs (AMD EPYC, Intel Xeon).", "HSE06 single point in our DFT code, 4 runs (164 atoms): 840 to 1,235 s each on 16 vCPUs (Intel Xeon)."]}